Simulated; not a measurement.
{"formula": "Rb2NaInBr6", "space_group": "I4/m", "property": "refractive index and optical absorption", "method": {"name": "r²SCAN+rVV10 by independent particles, moved to HSE06's gap, without excitons, local fields, phonons or spin–orbit coupling", "program": "dft", "known_error": "In our tests on 54 crystals with direct gaps over 1.2 eV, it missed the refractive index measured below the gap by 3% on average, while Abbe numbers were about a quarter too high, and absorption near the edge was often only half the measured."}, "notes": ["The onsets share the error of HSE06's gap. In our tests on 31 oxides and halides of Zn, Cd, Ga, In, Ge, Sn or Sb, HSE06's gap was nearly always narrower than the measured one, by 0.55 eV on average.", "The remaining notes are on the crystal's structure and ground state.", "The gap of a halide in r²SCAN+rVV10 is typically 25 to 35% too narrow, by our tests."], "caution": "Some of these results are doubtful; see the notes after them.", "structure": {"cell": {"a": 7.581, "c": 11.276}, "sites": [["Rb", "4d", 0, 0.5, 0.25], ["Na", "2a", 0, 0, 0], ["In", "2b", 0, 0, 0.5], ["Br", "4e", 0, 0, 0.2604], ["Br", "8h", 0.1994, 0.3174, 0]], "relaxed_in": "r²SCAN+rVV10", "starting_structure": "a calculated one from the Open Quantum Materials Database"}, "values": {"refractive_index_at_long_wavelengths": 1.79, "electronic_permittivity": 3.22, "refractive_index_at_589_nm": 1.84, "birefringence_at_long_wavelengths": 0.0, "birefringence_at_589_nm": 0.001, "abbe_number": 24, "onset_of_direct_absorption_at_1_per_μm_eV": 3.72, "onset_above_band_gap_eV": 0.21, "onset_of_direct_absorption_at_10_per_μm_eV": 4.26, "direct_absorption_at_589_nm_per_μm": 0, "efficiency_of_an_ideal_solar_cell_0.5_μm_thick_by_direct_absorption_percent": 0.5}, "ground_state": {"method": "r²SCAN+rVV10", "program": "dft", "energy_above_hull_meV_per_atom": 6, "magnetic_order": "none"}, "notes_on_the_results": {"notes": ["Every transition is moved up by 0.64 eV, which makes the least direct gap 3.51 eV, as in HSE06. That is also its band gap.", "The transition across r²SCAN+rVV10's least direct gap, at Γ, is forbidden or nearly so: its Kane energy 2|p|²/m is under 0.01 eV. The first transition at that point whose mean Kane energy is 1 eV or more lies 0.20 eV higher.", "Some polarisation reaches 1 per μm at 3.71 eV, and at 3.85 eV all of them do, a spread of 0.14 eV. By axis, it is first reached at 3.71 eV across c and 3.85 eV along c.", "Up to 11 eV, the mean ε₂, smoothed by 0.1 eV, has 5 peaks, of which the lowest in energy and the most prominent are 1.5 at 4.7 eV, 3.7 at 6.7 eV, 4.5 at 8.1 eV and 4.7 at 9.1 eV.", "Spin–orbit coupling, which is left out, narrows the least direct gap by 0.12 eV, and may move the onsets by as much."]}, "run_times": {"this_property": ["HSE06 single point with band energies (10 atoms, 3×3×3 k-mesh, bands at 5 k-points): 25 s on 16 vCPUs (Intel Xeon).", "r²SCAN+rVV10 single point with independent-particle optics (10 atoms, 4×4×4 k-mesh, 98 bands, k·p interpolation between the k-points): 51 s on 4 vCPUs (Intel Xeon).", "r²SCAN+rVV10 single point with independent-particle optics (10 atoms, 4×4×4 k-mesh, 1 k-point for the optics, 24 empty bands): 30 s on 4 vCPUs (Intel Xeon).", "Together these used 12 vCPU-minutes."]}}